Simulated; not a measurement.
{"formula": "MoPd3Pt12", "space_group": "P4/mmm", "property": "magnetic ground state among collinear orders", "method": {"name": "r²SCAN", "program": "dft", "known_error": "On metals with no moment on V to Ni or in an f shell in our tests, it told rightly whether a magnet has a net moment or is an antiferromagnet in 4 of 7, gave moments to 7 of 18 that have no magnetic order, and made weak magnets' moments several times too large. Its competing phases and elements may have used any of our builds. Put on one zero, their energies agreed within 0.13 meV per atom in nine of ten, but about one magnetic run in fifty ended in another state."}, "notes": ["The moments are spins alone, and a site's is that within a sphere whose radius is about 0.4 of its atom's shortest bond.", "A label such as Pd1 counts that element's sites, in the structure's order.", "The values with spin–orbit coupling rest on a further run, with no atom moved and the spins started along c. All the others leave it out."], "caution": "Some of these results are doubtful; see the notes after them.", "structure": {"cell": {"a": 3.926, "c": 15.742}, "sites": [["Mo", "1a", 0, 0, 0], ["Pd", "1b", 0, 0, 0.5], ["Pd", "2g", 0, 0, 0.2498], ["Pt", "1c", 0.5, 0.5, 0], ["Pt", "1d", 0.5, 0.5, 0.5], ["Pt", "2h", 0.5, 0.5, 0.2492], ["Pt", "4i", 0, 0.5, 0.1213], ["Pt", "4i", 0, 0.5, 0.3753]], "relaxed_in": "r²SCAN", "starting_structure": "a calculated one from the Alexandria database"}, "values": {"magnetic_order": "ferrimagnetic", "kind_of_order_is_decided_in_this_method": false, "net_moment_μB_per_formula_unit": 0.88, "magnetisation_T": 0.042, "site_moments_μB": {"Mo": -0.3, "Pd1": 0.21, "Pd2": 0.09, "Pt2": 0.15, "Pt3": 0.07, "Pt5": 0.13}, "spin_polarisation_at_fermi_level_percent": -17, "with_spin_orbit": {"sizes_of_spin_moments_μB": {"Mo": 0.0}, "net_spin_moment_μB_per_formula_unit": 0.0}, "without_it_on_the_same_k_points": {"sizes_of_spin_moments_μB": {"Mo": 0.3}, "net_spin_moment_μB_per_formula_unit": 0.4}, "list_of_orders": [{"order": "spins opposed in all of the Mo–Pd1 pairs at 7.87 Å (0.1 μB on Pt)", "energy_meV_per_magnetic_atom": 0}, {"order": "spins opposed in half of the Mo–Pd1 pairs at 7.87 Å (0.1 μB on Pt)", "energy_meV_per_magnetic_atom": 0.4}, {"order": "another order (no moment on Mo and 0.1 μB on Pt)", "energy_meV_per_magnetic_atom": 0.5}, {"order": "another order (no moment on Pd and no moment on Pt)", "energy_meV_per_magnetic_atom": 1.2}]}, "ground_state": {"method": "r²SCAN", "program": "dft", "energy_above_hull_meV_per_atom": 17}, "notes_on_the_results": {"notes": ["By their coarse meshes of k-points, the list's energies can be several meV off.", "The polarisation is averaged over about 0.1 eV, and is negative since it favours the minority spin.", "The magnetic order is undecided, since the lowest states are too close to rank with confidence. One of them has opposed spins and no net moment, and the values are for another. Spins are parallel out to 7.85 Å, and opposed in all of the Mo–Pd1 pairs at 7.87 Å and in none of the Pd1–Pt2 pairs at 8.33 Å. DFT often gives a metal weak moments that the real one lacks, so this one's may not be real.", "This is the lowest state found from 12 collinear starts. The list's distances and energies, per magnetic atom, are from rougher runs with fewer k-points, on the structure relaxed from parallel spins. The order that ends lowest has all at 7.87 Å opposed. Some spins of a parallel start turned over by themselves, so there is no relaxed parallel state to compare with. The list leaves out the state without moments, which lies at +1.7. The atoms that count as magnetic here are all of the Mo, 1/3 of the Pd and 1/12 of the Pt.", "Its states at the Fermi level have no value with spin–orbit coupling, since the ground state and the further runs with it and without it don't all have the same net moment, which may or may not be the coupling's doing.", "The moments vanish in a run with spin–orbit coupling, so the magnetic order that is given may exist only without it."]}}